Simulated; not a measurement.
{"formula": "CdCr2Se4", "space_group": "Fd-3m", "property": "the elastic constants, and the bulk, shear and Young's moduli, in a hybrid", "method": {"name": "small strains in a hybrid, starting from the crystal as relaxed in r²SCANh", "program": "dft", "run_in": "r²SCANh", "as_run": ["The DFT code strained the relaxed crystal in r²SCANh. Its stresses aren't corrected for its coarse k-mesh, since r²SCAN may not hold this insulator's state."], "in_general": "The crystal is strained slightly along each independent direction, in the hybrid that relaxed it and its own magnetic order. Each cell's atoms are relaxed on a coarse k-mesh, and r²SCAN's change of stress on a fine one corrects for that, except in a magnetic or correlated insulator, or where a strain nearly closes r²SCAN's gap. The moduli are Hill's means at 0 K. The DFT code relaxes the crystal and each strained cell's atoms, and gives the stresses. Our own scripts combine them and fit the constants."}, "notes": ["The DFT code strained the relaxed crystal in r²SCANh. Its stresses aren't corrected for its coarse k-mesh, since r²SCAN may not hold this insulator's state."], "structure": {"origin_choice": 2, "cell": {"a": 10.801}, "sites": [["Cd", "8a", 0.125, 0.125, 0.125], ["Cr", "16d", 0.5, 0.5, 0.5], ["Se", "32e", 0.2645, 0.2645, 0.2645]], "relaxed_in": "r²SCANh", "starting_structure": "a measured one from the Crystallography Open Database"}, "values": {"bulk_modulus_in_GPa": 75, "shear_modulus_in_GPa": 29, "Young's_modulus_in_GPa": 78}, "notes_on_the_results": {"notes": ["Elastic constants in GPa (atoms relaxed under strains of about 1%): C₁₁ = 100, C₁₂ = 62.2, C₄₄ = 39.4.", "A polycrystal, by Hill's mean: bulk modulus 74.9 GPa, shear modulus 29.4 GPa, Young's modulus 78.1 GPa, Poisson's ratio 0.33."]}, "run_times": {"this_calculation": ["r²SCANh relaxation in a fixed cell for the elastic constants, 3 runs (14 atoms, 3×3×3 k-mesh, spin-polarised): from 5.1 min (3 steps) to 9.0 min (5 steps) on 16 vCPUs, summing to 21 min."]}}